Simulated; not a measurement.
{"series": "The ions of PtFₙ, in the gas", "what_changes": "the number of F ligands, n", "about": "These values are gathered from the members' own records, and the series may have further members that aren't given here. A pair of members is compared in the methods that have both. The methods disagree on it if two put it in opposite orders, each by more than any stated margin, and it's otherwise too close to tell if one is within that margin. Signs are counted likewise. A percentage is null where the mean size is within the margin. Agreement between methods doesn't show that they're right.", "quantities": [{"quantity": "the vertical ionisation energy, in eV", "methods_and_checks": ["Single points in PySCF, in a triple-zeta basis with diffuse functions (quadruple zeta for CCSD(T)), on ωB97X-D3(BJ) structures, with a shared spin–orbit shift and, unless the value is vertical, zero-point energy. A member may never have been made. The check that follows covers only the members that are marked as within it. On 24 measured vertical ionisation energies of transition metals' compounds (d⁰ and d¹⁰ halides and oxides, metallocenes and two carbonyls), ωB97M-V is off by a mean of 0.22 eV (2.3%), which passes the limit of 5% that was set beforehand, as do its trends."], "members": [{"member": "PtF", "note": "The spin–orbit shift, which is only rough for a transition metal's ions, is 0.25 eV for this value.", "ωB97M-V": 9.96, "PBE0-D3(BJ)": 9.95, "r²SCAN-D4": 9.87, "B2GP-PLYP-D3(BJ)": 10.05, "CCSD(T)": 9.98}, {"member": "PtF2", "ωB97M-V": 11.46, "PBE0-D3(BJ)": 11.4, "r²SCAN-D4": 11.44, "B2GP-PLYP-D3(BJ)": 11.5, "CCSD(T)": 11.61}, {"member": "PtF3", "ωB97M-V": 12.05, "PBE0-D3(BJ)": 11.79, "r²SCAN-D4": 11.36, "B2GP-PLYP-D3(BJ)": 11.82, "CCSD(T)": 11.88}, {"member": "PtF4", "note": "CCSD(T) is unsure, since its triples move it by 0.63 eV for this value.", "ωB97M-V": 12.98, "PBE0-D3(BJ)": 12.64, "r²SCAN-D4": 12.11, "B2GP-PLYP-D3(BJ)": 12.48, "CCSD(T)": 12.81}, {"member": "PtF5", "note": "CCSD(T) is unsure, since its triples move it by 0.62 eV for this value. In the reference determinant of B2GP-PLYP-D3(BJ), PtF5⁺ at the neutral's structure is a mixture of spins (⟨S²⟩ is 2.17, against 2.00 for a pure triplet), which makes B2GP-PLYP-D3(BJ) less sure.", "ωB97M-V": 13.45, "PBE0-D3(BJ)": 13.04, "r²SCAN-D4": 12.47, "B2GP-PLYP-D3(BJ)": 13.14, "CCSD(T)": 13.25}, {"member": "PtF6", "note": "ωB97M-V lies 0.47 eV outside the other functionals' range for this value, so the main value is unsure. In smaller compounds of transition metals where it did so, CCSD(T) usually lay towards the others. The spin–orbit shift, which is only rough for a transition metal's ions, is 0.30 eV for this value.", "ωB97M-V": 14.07, "PBE0-D3(BJ)": 13.61, "r²SCAN-D4": 12.86, "B2GP-PLYP-D3(BJ)": 13.15}], "agreement": {"margin": 0.05, "all methods": {"on_each_member's_sign": {"agree": 6, "disagree": 0}, "on_each_pair's_order": {"agree": 13, "disagree": 1, "too_close_to_tell": 1}}, "PBE0-D3(BJ) against ωB97M-V": {"on_each_member's_sign": {"agree": 6, "disagree": 0}, "on_each_pair's_order": {"agree": 15, "disagree": 0}, "mean_difference": -0.257, "mean_absolute_difference_as_percent_of_the_mean_size": 2.1, "mean_absolute_difference_in_changes_between_members_as_percent_of_their_mean_size": 12.3}, "r²SCAN-D4 against ωB97M-V": {"on_each_member's_sign": {"agree": 6, "disagree": 0}, "on_each_pair's_order": {"agree": 14, "disagree": 1}, "mean_difference": -0.643, "mean_absolute_difference_as_percent_of_the_mean_size": 5.2, "mean_absolute_difference_in_changes_between_members_as_percent_of_their_mean_size": 32.1}, "B2GP-PLYP-D3(BJ) against ωB97M-V": {"on_each_member's_sign": {"agree": 6, "disagree": 0}, "on_each_pair's_order": {"agree": 14, "disagree": 0, "too_close_to_tell": 1}, "mean_difference": -0.305, "mean_absolute_difference_as_percent_of_the_mean_size": 2.8, "mean_absolute_difference_in_changes_between_members_as_percent_of_their_mean_size": 24.6}, "CCSD(T) against ωB97M-V": {"on_each_member's_sign": {"agree": 5, "disagree": 0}, "on_each_pair's_order": {"agree": 10, "disagree": 0}, "mean_difference": -0.074, "mean_absolute_difference_as_percent_of_the_mean_size": 1.2, "mean_absolute_difference_in_changes_between_members_as_percent_of_their_mean_size": 10.5}}}, {"quantity": "the adiabatic ionisation energy, in eV", "methods_and_checks": ["Single points in PySCF, in a triple-zeta basis with diffuse functions (quadruple zeta for CCSD(T)), on ωB97X-D3(BJ) structures, with a shared spin–orbit shift and, unless the value is vertical, zero-point energy. A member may never have been made. Each ion has the lowest form that any start reached. Other isomers weren't searched for, and may lie lower. The check that follows covers only the members that are marked as within it. On 23 measured adiabatic ionisation energies of transition metals' compounds (small oxides, carbonyls, Cp compounds and three monofluorides), ωB97M-V is off by a mean of 0.22 eV (2.9%), which passes the limit of 5% that was set beforehand, as do its trends."], "members": [{"member": "PtF", "note": "The spin–orbit shift, which is only rough for a transition metal's ions, is 0.25 eV for this value. The singlet of PtF⁺ lies too close to its triplet to be sure of its spin.", "ωB97M-V": 9.87, "PBE0-D3(BJ)": 9.85, "r²SCAN-D4": 9.79, "B2GP-PLYP-D3(BJ)": 9.95, "CCSD(T)": 9.9}, {"member": "PtF2", "ωB97M-V": 11.37, "PBE0-D3(BJ)": 11.3, "r²SCAN-D4": 11.38, "B2GP-PLYP-D3(BJ)": 11.42, "CCSD(T)": 11.55}, {"member": "PtF3", "note": "The methods disagree on the spin of PtF3⁺: the singlet is lower in B2GP-PLYP-D3(BJ), by up to 0.05 eV. The relaxed PtF3⁺ is taken as the triplet in every method.", "ωB97M-V": 11.76, "PBE0-D3(BJ)": 11.51, "r²SCAN-D4": 11.19, "B2GP-PLYP-D3(BJ)": 11.55, "CCSD(T)": 11.69}, {"member": "PtF4", "ωB97M-V": 12.78, "PBE0-D3(BJ)": 12.46, "r²SCAN-D4": 12.04, "B2GP-PLYP-D3(BJ)": 12.41, "CCSD(T)": 12.7}, {"member": "PtF5", "ωB97M-V": 13.25, "PBE0-D3(BJ)": 12.89, "r²SCAN-D4": 12.42, "B2GP-PLYP-D3(BJ)": 12.93, "CCSD(T)": 13.17}, {"member": "PtF6", "note": "ωB97M-V lies 0.43 eV outside the other functionals' range for this value, so the main value is unsure. In smaller compounds of transition metals where it did so, CCSD(T) usually lay towards the others.", "ωB97M-V": 13.92, "PBE0-D3(BJ)": 13.49, "r²SCAN-D4": 12.88, "B2GP-PLYP-D3(BJ)": 13.23}], "agreement": {"margin": 0.05, "all methods": {"on_each_member's_sign": {"agree": 6, "disagree": 0}, "on_each_pair's_order": {"agree": 14, "disagree": 1}}, "PBE0-D3(BJ) against ωB97M-V": {"on_each_member's_sign": {"agree": 6, "disagree": 0}, "on_each_pair's_order": {"agree": 15, "disagree": 0}, "mean_difference": -0.242, "mean_absolute_difference_as_percent_of_the_mean_size": 2.0, "mean_absolute_difference_in_changes_between_members_as_percent_of_their_mean_size": 11.1}, "r²SCAN-D4 against ωB97M-V": {"on_each_member's_sign": {"agree": 6, "disagree": 0}, "on_each_pair's_order": {"agree": 14, "disagree": 1}, "mean_difference": -0.542, "mean_absolute_difference_as_percent_of_the_mean_size": 4.5, "mean_absolute_difference_in_changes_between_members_as_percent_of_their_mean_size": 28.5}, "B2GP-PLYP-D3(BJ) against ωB97M-V": {"on_each_member's_sign": {"agree": 6, "disagree": 0}, "on_each_pair's_order": {"agree": 15, "disagree": 0}, "mean_difference": -0.243, "mean_absolute_difference_as_percent_of_the_mean_size": 2.4, "mean_absolute_difference_in_changes_between_members_as_percent_of_their_mean_size": 19.4}, "CCSD(T) against ωB97M-V": {"on_each_member's_sign": {"agree": 5, "disagree": 0}, "on_each_pair's_order": {"agree": 10, "disagree": 0}, "mean_difference": -0.004, "mean_absolute_difference_as_percent_of_the_mean_size": 0.7, "mean_absolute_difference_in_changes_between_members_as_percent_of_their_mean_size": 7.7}}}, {"quantity": "the adiabatic electron affinity, in eV", "methods_and_checks": ["Single points in PySCF, in a triple-zeta basis with diffuse functions (quadruple zeta for CCSD(T)), on ωB97X-D3(BJ) structures, with a shared spin–orbit shift and, unless the value is vertical, zero-point energy. A member may never have been made. Each ion has the lowest form that any start reached. Other isomers weren't searched for, and may lie lower. The check that follows covers only the members that are marked as within it. On 36 measured adiabatic electron affinities of transition metals' compounds (mostly oxides and carbonyls, with only two halides), ωB97M-V is off by a mean of 0.20 eV (9.8%), which passes the limit of 12% that was set beforehand, as do its trends."], "members": [{"member": "PtF", "note": "ωB97M-V is 0.45 eV from CCSD(T) for this value, so the main value is unsure.", "ωB97M-V": 2.05, "PBE0-D3(BJ)": 2.22, "r²SCAN-D4": 2.53, "B2GP-PLYP-D3(BJ)": 2.38, "CCSD(T)": 2.5}, {"member": "PtF2", "ωB97M-V": 3.16, "PBE0-D3(BJ)": 3.07, "r²SCAN-D4": 2.91, "B2GP-PLYP-D3(BJ)": 3.24, "CCSD(T)": 3.21}, {"member": "PtF3", "ωB97M-V": 3.87, "PBE0-D3(BJ)": 3.67, "r²SCAN-D4": 3.45, "B2GP-PLYP-D3(BJ)": 3.87, "CCSD(T)": 3.93}, {"member": "PtF4", "ωB97M-V": 5.34, "PBE0-D3(BJ)": 5.07, "r²SCAN-D4": 4.74, "B2GP-PLYP-D3(BJ)": 5.26, "CCSD(T)": 5.37}, {"member": "PtF5", "ωB97M-V": 5.9, "PBE0-D3(BJ)": 5.53, "r²SCAN-D4": 5.1, "B2GP-PLYP-D3(BJ)": 5.74, "CCSD(T)": 5.89}, {"member": "PtF6", "note": "ωB97M-V lies 0.38 eV outside the other functionals' range for this value, so the main value is unsure. In smaller compounds of transition metals where it did so, CCSD(T) usually lay towards the others.", "ωB97M-V": 7.08, "PBE0-D3(BJ)": 6.63, "r²SCAN-D4": 6.11, "B2GP-PLYP-D3(BJ)": 6.7}], "agreement": {"margin": 0.05, "all methods": {"on_each_member's_sign": {"agree": 6, "disagree": 0}, "on_each_pair's_order": {"agree": 15, "disagree": 0}}, "PBE0-D3(BJ) against ωB97M-V": {"on_each_member's_sign": {"agree": 6, "disagree": 0}, "on_each_pair's_order": {"agree": 15, "disagree": 0}, "mean_difference": -0.202, "mean_absolute_difference_as_percent_of_the_mean_size": 5.7, "mean_absolute_difference_in_changes_between_members_as_percent_of_their_mean_size": 11.5}, "r²SCAN-D4 against ωB97M-V": {"on_each_member's_sign": {"agree": 6, "disagree": 0}, "on_each_pair's_order": {"agree": 15, "disagree": 0}, "mean_difference": -0.427, "mean_absolute_difference_as_percent_of_the_mean_size": 12.8, "mean_absolute_difference_in_changes_between_members_as_percent_of_their_mean_size": 26.1}, "B2GP-PLYP-D3(BJ) against ωB97M-V": {"on_each_member's_sign": {"agree": 6, "disagree": 0}, "on_each_pair's_order": {"agree": 15, "disagree": 0}, "mean_difference": -0.035, "mean_absolute_difference_as_percent_of_the_mean_size": 3.8, "mean_absolute_difference_in_changes_between_members_as_percent_of_their_mean_size": 12.5}, "CCSD(T) against ωB97M-V": {"on_each_member's_sign": {"agree": 5, "disagree": 0}, "on_each_pair's_order": {"agree": 10, "disagree": 0}, "mean_difference": 0.116, "mean_absolute_difference_as_percent_of_the_mean_size": 3.0, "mean_absolute_difference_in_changes_between_members_as_percent_of_their_mean_size": 9.6}}}, {"quantity": "the peak of the total cross section for ionisation by electrons, in Å²", "methods_and_checks": ["The binary-encounter-Bethe (BEB) model, on PySCF's Hartree–Fock orbitals with its threshold moved to DFT's ionisation energy, or on G₀W₀'s levels from ωB97X-D3(BJ). Both have core potentials beyond Ne. On 1 measured peak cross section of a transition metal's compound, BEB on Hartree–Fock's levels is off by 0.30 Å² (2.0%), but that is too few to judge."], "members": [{"member": "PtF", "BEB on Hartree–Fock's levels": 7.45, "BEB on G₀W₀'s levels": 8.64}, {"member": "PtF2", "BEB on Hartree–Fock's levels": 6.42, "BEB on G₀W₀'s levels": 7.94}, {"member": "PtF3", "BEB on Hartree–Fock's levels": 7.26, "BEB on G₀W₀'s levels": 9.15}, {"member": "PtF4", "BEB on Hartree–Fock's levels": 7.54, "BEB on G₀W₀'s levels": 9.78}, {"member": "PtF5", "BEB on Hartree–Fock's levels": 8.52, "BEB on G₀W₀'s levels": 10.9}, {"member": "PtF6", "BEB on Hartree–Fock's levels": 8.91, "BEB on G₀W₀'s levels": 11.8}], "agreement": {"BEB on G₀W₀'s levels against BEB on Hartree–Fock's levels": {"on_each_member's_sign": {"agree": 6, "disagree": 0}, "on_each_pair's_order": {"agree": 14, "disagree": 1}, "mean_difference": 2.02, "mean_absolute_difference_as_percent_of_the_mean_size": 26.3, "mean_absolute_difference_in_changes_between_members_as_percent_of_their_mean_size": 70.0}}}, {"quantity": "the mean static electronic polarisability, in Å³", "methods_and_checks": ["ωB97M-V without its VV10 term, in PySCF, with all electrons in x2c-TZVPPall and diffuse functions. The polarisability is the electronic part alone, from the dipole in small static fields. The check that follows covers only the members that are marked as within it. On 16 measured polarisabilities (of hydrides, halides, three metallocenes and OsO4), ωB97M-V is off by a mean of 0.31 Å³ (3.6%), which passes the limit of 6% that was set beforehand, as do its trends."], "members": [{"member": "PtF", "ωB97M-V": 4.78}, {"member": "PtF2", "ωB97M-V": 5.11}, {"member": "PtF3", "ωB97M-V": 5.65}, {"member": "PtF4", "ωB97M-V": 6.58}, {"member": "PtF5", "ωB97M-V": 7.39}, {"member": "PtF6", "ωB97M-V": 9.01}]}]}